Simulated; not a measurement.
{"formula": "C14H12F2MnO6", "space_group": "P2_1/c", "property": "effective masses", "method": {"name": "r²SCAN+rVV10 without spin–orbit coupling or phonons, as the bare bands' conductivity masses, averaged over each edge's carriers at 300 K", "program": "The DFT code and BoltzTraP2 26.3.1", "known_error": "We have no test on magnets or on bands as narrow as its holes', whose masses depend strongly on the functional, and whose real carriers often hop as small polarons."}, "notes": ["The layers lie in the bc plane.", "A carrier's mass is the harmonic mean over directions.", "The distance to the next band is the least at one k-point, among the states within 0.1 eV of the edge.", "The moments are held in their order, which a real crystal may have lost at 300 K. Another order, even of nearly the same energy, can halve or double a heavy mass.", "Values are capped at 50 mₑ. A heavier mass is only rough, and the interpolation's noise can make it far too light.", "The calculated cell is nearly 2 copies of a smaller one. That folds the bands, so the next band can be the same one, brought from another wavevector.", "The remaining notes are on the crystal's structure and ground state.", "Without a U, the gap in r²SCAN+rVV10 of a compound with moments on an open d shell can be several times too narrow.", "r²SCAN+rVV10 can choose the wrong magnetic order, or give one to a crystal that really has none."], "caution": "Some of these results are doubtful; see the notes after them.", "values": {"electron_mass_mₑ": 2.8, "electron_masses_by_direction_mₑ": {"at 9° from c": 2.3, "along b": 2.6, "at 9° from the normal to the bc plane": 4.0}, "electron_mass_within_layers_mₑ": 2.4, "electron_density_of_states_mass_mₑ": 2.6, "effective_density_of_conduction_states_at_300_K_per_cm3": 1e+20, "distance_to_the_next_conduction_band_of_its_spin_eV": 0.0, "hole_mass_mₑ": 31, "hole_masses_by_direction_mₑ": {"along b": 12, "along c": "over 50", "normal to the bc plane": "over 50"}, "hole_mass_within_layers_mₑ": 21, "hole_density_of_states_mass_mₑ": 11, "effective_density_of_valence_states_at_300_K_per_cm3": 8.9e+20, "distance_to_the_next_valence_band_of_its_spin_eV": 0.08}, "structure": {"cell": {"a": 14.227, "b": 6.531, "c": 7.251, "beta": 96.27}, "sites": [["Mn", "2a", 0, 0, 0], ["H", "4e", 0.0731, 0.1184, 0.4032], ["H", "4e", 0.0784, 0.1086, 0.6173], ["H", "4e", 0.2286, 0.0778, 0.9271], ["H", "4e", 0.2489, 0.0734, 0.391], ["H", "4e", 0.394, 0.0915, 0.09], ["H", "4e", 0.4122, 0.0597, 0.5631], ["C", "4e", 0.1329, 0.7454, 0.7984], ["C", "4e", 0.2296, 0.7484, 0.3983], ["C", "4e", 0.27, 0.5603, 0.4539], ["C", "4e", 0.2807, 0.5712, 0.9363], ["C", "4e", 0.3608, 0.5513, 0.5445], ["C", "4e", 0.371, 0.5771, 0.0303], ["C", "4e", 0.4087, 0.7336, 0.5813], ["O", "4e", 0.0742, 0.2046, 0.5132], ["O", "4e", 0.0842, 0.5906, 0.2884], ["O", "4e", 0.1022, 0.5775, 0.729], ["F", "4e", 0.4968, 0.7262, 0.6726]], "relaxed_in": "r²SCAN+rVV10", "starting_structure": "a measured one from the Crystallography Open Database"}, "ground_state": {"method": "r²SCAN+rVV10", "program": "dft", "energy_above_hull_meV_per_atom": 206, "magnetic_order": "antiferromagnetic"}, "notes_on_the_results": {"notes": ["Holes: 11.8 mₑ along b, 92 along c and 12000 normal to the bc plane, with a harmonic mean of 31.3. Within the layers the mass runs from 11.8 mₑ along b to 92 along c, with a harmonic mean of 20.9, or 19.1 with the heavier counted as 50. Their density-of-states mass, with all bands and valleys, is 10.8 mₑ. At the edge's own wavevector, the next band of its spin lies 0.32 eV lower. Among the states within 0.1 eV of the edge, that vertical distance falls to about 0.08 eV.", "The gap of these bands, 2.14 eV, is well under HSE06's, 3.71, so their edges may be other states than the real ones, or have other shapes."]}, "run_times": {"this_property": ["r²SCAN+rVV10 single point with band energies, 5 runs (70 atoms, 60 k-points, spin-polarised): from 47 s (bands at 1 k-point) to 3.1 min (bands at 320 k-points) on 16 vCPUs (AMD EPYC), summing to 10 min.", "BoltzTraP2, band interpolation and Boltzmann transport (70 atoms, 12 bands, 277 irreducible k-points): 4 s on 4 vCPUs (AMD EPYC).", "Together these used 2.8 vCPU-hours."]}}